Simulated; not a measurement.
{"series": "The ions of Ta(NtBu)(NH2)ₙ, in the gas", "what_changes": "the number of NH2 ligands, n", "about": "These values are gathered from the members' own records, and the series may have further members that aren't given here. A pair of members is compared in the methods that have both. The methods disagree on it if two put it in opposite orders, each by more than any stated margin, and it's otherwise too close to tell if one is within that margin. Signs are counted likewise. A percentage is null where the mean size is within the margin. Agreement between methods doesn't show that they're right.", "quantities": [{"quantity": "the vertical ionisation energy, in eV", "methods_and_checks": ["Single points in PySCF, in a triple-zeta basis with diffuse functions (quadruple zeta for CCSD(T)), on ωB97X-D3(BJ) structures, with a shared spin–orbit shift and, unless the value is vertical, zero-point energy. A member may never have been made. The check that follows covers only the members that are marked as within it. On 24 measured vertical ionisation energies of transition metals' compounds (d⁰ and d¹⁰ halides and oxides, metallocenes and two carbonyls), ωB97M-V is off by a mean of 0.22 eV (2.3%), which passes the limit of 5% that was set beforehand, as do its trends."], "members": [{"member": "Ta(NtBu)", "note": "In ωB97M-V, Ta(NtBu)⁺ at the neutral's structure is a mixture of spins (⟨S²⟩ is 0.65, against 0.00 for a pure singlet), and no energy is corrected for that.", "ωB97M-V": 6.89, "PBE0-D3(BJ)": 6.73, "r²SCAN-D4": 6.6, "B2GP-PLYP-D3(BJ)": 6.73, "CCSD(T)": 6.92}, {"member": "Ta(NtBu)(NH2)", "note": "In the reference determinant of CCSD(T), Ta(NtBu)(NH2) is a mixture of spins (⟨S²⟩ is 0.45, against 0.00 for a pure singlet), which makes CCSD(T) and B2GP-PLYP-D3(BJ) less sure.", "ωB97M-V": 6.48, "PBE0-D3(BJ)": 6.27, "r²SCAN-D4": 6.2, "B2GP-PLYP-D3(BJ)": 6.2, "CCSD(T)": 6.49}, {"member": "Ta(NtBu)(NH2)2", "ωB97M-V": 6.81, "PBE0-D3(BJ)": 6.8, "r²SCAN-D4": 6.84, "B2GP-PLYP-D3(BJ)": 6.69}, {"member": "Ta(NtBu)(NH2)3", "ωB97M-V": 8.44, "PBE0-D3(BJ)": 8.23, "r²SCAN-D4": 7.99, "B2GP-PLYP-D3(BJ)": 8.62}], "agreement": {"margin": 0.05, "all methods": {"on_each_member's_sign": {"agree": 4, "disagree": 0}, "on_each_pair's_order": {"agree": 5, "disagree": 1}}, "PBE0-D3(BJ) against ωB97M-V": {"on_each_member's_sign": {"agree": 4, "disagree": 0}, "on_each_pair's_order": {"agree": 5, "disagree": 1}, "mean_difference": -0.147, "mean_absolute_difference_as_percent_of_the_mean_size": 2.1, "mean_absolute_difference_in_changes_between_members_as_percent_of_their_mean_size": 10.9}, "r²SCAN-D4 against ωB97M-V": {"on_each_member's_sign": {"agree": 4, "disagree": 0}, "on_each_pair's_order": {"agree": 5, "disagree": 1}, "mean_difference": -0.247, "mean_absolute_difference_as_percent_of_the_mean_size": 3.7, "mean_absolute_difference_in_changes_between_members_as_percent_of_their_mean_size": 24.3}, "B2GP-PLYP-D3(BJ) against ωB97M-V": {"on_each_member's_sign": {"agree": 4, "disagree": 0}, "on_each_pair's_order": {"agree": 5, "disagree": 0, "too_close_to_tell": 1}, "mean_difference": -0.095, "mean_absolute_difference_as_percent_of_the_mean_size": 2.6, "mean_absolute_difference_in_changes_between_members_as_percent_of_their_mean_size": 23.8}, "CCSD(T) against ωB97M-V": {"on_each_member's_sign": {"agree": 2, "disagree": 0}, "on_each_pair's_order": {"agree": 1, "disagree": 0}, "mean_difference": 0.02, "mean_absolute_difference_as_percent_of_the_mean_size": 0.3, "mean_absolute_difference_in_changes_between_members_as_percent_of_their_mean_size": 4.9}}}, {"quantity": "the adiabatic ionisation energy, in eV", "methods_and_checks": ["Single points in PySCF, in a triple-zeta basis with diffuse functions (quadruple zeta for CCSD(T)), on ωB97X-D3(BJ) structures, with a shared spin–orbit shift and, unless the value is vertical, zero-point energy. A member may never have been made. Each ion has the lowest form that any start reached. Other isomers weren't searched for, and may lie lower. The check that follows covers only the members that are marked as within it. On 23 measured adiabatic ionisation energies of transition metals' compounds (small oxides, carbonyls, Cp compounds and three monofluorides), ωB97M-V is off by a mean of 0.22 eV (2.9%), which passes the limit of 5% that was set beforehand, as do its trends."], "members": [{"member": "Ta(NtBu)", "note": "The methods disagree on the spin of Ta(NtBu)⁺: the triplet is lower in PBE0-D3(BJ) and r²SCAN-D4, by up to 0.06 eV. The relaxed Ta(NtBu)⁺ is taken as the singlet in every method. In ωB97M-V, Ta(NtBu)⁺ is a mixture of spins (⟨S²⟩ is 0.63, against 0.00 for a pure singlet), and no energy is corrected for that.", "ωB97M-V": 6.89, "PBE0-D3(BJ)": 6.74, "r²SCAN-D4": 6.64, "B2GP-PLYP-D3(BJ)": 6.77, "CCSD(T)": 6.97}, {"member": "Ta(NtBu)(NH2)", "note": "In the reference determinant of CCSD(T), Ta(NtBu)(NH2) is a mixture of spins (⟨S²⟩ is 0.45, against 0.00 for a pure singlet), which makes CCSD(T) and B2GP-PLYP-D3(BJ) less sure.", "ωB97M-V": 6.39, "PBE0-D3(BJ)": 6.16, "r²SCAN-D4": 6.11, "B2GP-PLYP-D3(BJ)": 6.11, "CCSD(T)": 6.43}, {"member": "Ta(NtBu)(NH2)2", "ωB97M-V": 6.34, "PBE0-D3(BJ)": 6.22, "r²SCAN-D4": 6.24, "B2GP-PLYP-D3(BJ)": 6.14}, {"member": "Ta(NtBu)(NH2)3", "ωB97M-V": 7.68, "PBE0-D3(BJ)": 7.48, "r²SCAN-D4": 7.35, "B2GP-PLYP-D3(BJ)": 7.83}], "agreement": {"margin": 0.05, "all methods": {"on_each_member's_sign": {"agree": 4, "disagree": 0}, "on_each_pair's_order": {"agree": 5, "disagree": 0, "too_close_to_tell": 1}}, "PBE0-D3(BJ) against ωB97M-V": {"on_each_member's_sign": {"agree": 4, "disagree": 0}, "on_each_pair's_order": {"agree": 5, "disagree": 0, "too_close_to_tell": 1}, "mean_difference": -0.175, "mean_absolute_difference_as_percent_of_the_mean_size": 2.6, "mean_absolute_difference_in_changes_between_members_as_percent_of_their_mean_size": 8.4}, "r²SCAN-D4 against ωB97M-V": {"on_each_member's_sign": {"agree": 4, "disagree": 0}, "on_each_pair's_order": {"agree": 5, "disagree": 0, "too_close_to_tell": 1}, "mean_difference": -0.24, "mean_absolute_difference_as_percent_of_the_mean_size": 3.5, "mean_absolute_difference_in_changes_between_members_as_percent_of_their_mean_size": 15.9}, "B2GP-PLYP-D3(BJ) against ωB97M-V": {"on_each_member's_sign": {"agree": 4, "disagree": 0}, "on_each_pair's_order": {"agree": 5, "disagree": 0, "too_close_to_tell": 1}, "mean_difference": -0.112, "mean_absolute_difference_as_percent_of_the_mean_size": 2.7, "mean_absolute_difference_in_changes_between_members_as_percent_of_their_mean_size": 30.3}, "CCSD(T) against ωB97M-V": {"on_each_member's_sign": {"agree": 2, "disagree": 0}, "on_each_pair's_order": {"agree": 1, "disagree": 0}, "mean_difference": 0.06, "mean_absolute_difference_as_percent_of_the_mean_size": 0.9, "mean_absolute_difference_in_changes_between_members_as_percent_of_their_mean_size": 8.0}}}, {"quantity": "the adiabatic electron affinity, in eV", "methods_and_checks": ["Single points in PySCF, in a triple-zeta basis with diffuse functions (quadruple zeta for CCSD(T)), on ωB97X-D3(BJ) structures, with a shared spin–orbit shift and, unless the value is vertical, zero-point energy. A member may never have been made. Each ion has the lowest form that any start reached. Other isomers weren't searched for, and may lie lower. The check that follows covers only the members that are marked as within it. On 36 measured adiabatic electron affinities of transition metals' compounds (mostly oxides and carbonyls, with only two halides), ωB97M-V is off by a mean of 0.20 eV (9.8%), which passes the limit of 12% that was set beforehand, as do its trends."], "members": [{"member": "Ta(NtBu)", "note": "In the reference determinant of CCSD(T), Ta(NtBu)⁻ is a mixture of spins (⟨S²⟩ is 2.20, against 2.00 for a pure triplet), which makes CCSD(T) and B2GP-PLYP-D3(BJ) less sure.", "ωB97M-V": 0.41, "PBE0-D3(BJ)": 0.55, "r²SCAN-D4": 0.63, "B2GP-PLYP-D3(BJ)": 0.22, "CCSD(T)": 0.5}, {"member": "Ta(NtBu)(NH2)", "note": "In the reference determinant of CCSD(T), Ta(NtBu)(NH2) is a mixture of spins (⟨S²⟩ is 0.45, against 0.00 for a pure singlet), which makes CCSD(T) and B2GP-PLYP-D3(BJ) less sure.", "ωB97M-V": 0.82, "PBE0-D3(BJ)": 0.7, "r²SCAN-D4": 0.72, "B2GP-PLYP-D3(BJ)": 0.77, "CCSD(T)": 0.76}, {"member": "Ta(NtBu)(NH2)2", "ωB97M-V": 0.53, "PBE0-D3(BJ)": 0.44, "r²SCAN-D4": 0.41, "B2GP-PLYP-D3(BJ)": 0.6}, {"member": "Ta(NtBu)(NH2)3", "note": "In ωB97M-V the anion lies above the neutral and a free electron, so it's at best metastable.", "ωB97M-V": -0.34, "PBE0-D3(BJ)": -0.39, "r²SCAN-D4": -0.36, "B2GP-PLYP-D3(BJ)": -0.48}], "agreement": {"margin": 0.05, "all methods": {"on_each_member's_sign": {"agree": 4, "disagree": 0}, "on_each_pair's_order": {"agree": 5, "disagree": 1}}, "PBE0-D3(BJ) against ωB97M-V": {"on_each_member's_sign": {"agree": 4, "disagree": 0}, "on_each_pair's_order": {"agree": 5, "disagree": 1}, "mean_difference": -0.03, "mean_absolute_difference_as_percent_of_the_mean_size": 19.0, "mean_absolute_difference_in_changes_between_members_as_percent_of_their_mean_size": 22.8}, "r²SCAN-D4 against ωB97M-V": {"on_each_member's_sign": {"agree": 4, "disagree": 0}, "on_each_pair's_order": {"agree": 5, "disagree": 1}, "mean_difference": -0.005, "mean_absolute_difference_as_percent_of_the_mean_size": 21.9, "mean_absolute_difference_in_changes_between_members_as_percent_of_their_mean_size": 30.6}, "B2GP-PLYP-D3(BJ) against ωB97M-V": {"on_each_member's_sign": {"agree": 4, "disagree": 0}, "on_each_pair's_order": {"agree": 6, "disagree": 0}, "mean_difference": -0.0775, "mean_absolute_difference_as_percent_of_the_mean_size": 21.4, "mean_absolute_difference_in_changes_between_members_as_percent_of_their_mean_size": 24.2}, "CCSD(T) against ωB97M-V": {"on_each_member's_sign": {"agree": 2, "disagree": 0}, "on_each_pair's_order": {"agree": 1, "disagree": 0}, "mean_difference": 0.015, "mean_absolute_difference_as_percent_of_the_mean_size": 12.2, "mean_absolute_difference_in_changes_between_members_as_percent_of_their_mean_size": 36.6}}}, {"quantity": "the peak of the total cross section for ionisation by electrons, in Å²", "methods_and_checks": ["The binary-encounter-Bethe (BEB) model, on PySCF's Hartree–Fock orbitals with its threshold moved to DFT's ionisation energy, or on G₀W₀'s levels from ωB97X-D3(BJ). Both have core potentials beyond Ne. On 1 measured peak cross section of a transition metal's compound, BEB on Hartree–Fock's levels is off by 0.30 Å² (2.0%), but that is too few to judge."], "members": [{"member": "Ta(NtBu)", "BEB on Hartree–Fock's levels": 18.8, "BEB on G₀W₀'s levels": 21.1}, {"member": "Ta(NtBu)(NH2)", "note": "In the reference determinant of CCSD(T), Ta(NtBu)(NH2) is a mixture of spins (⟨S²⟩ is 0.45, against 0.00 for a pure singlet), which makes CCSD(T) and B2GP-PLYP-D3(BJ) less sure.", "BEB on Hartree–Fock's levels": 20.9, "BEB on G₀W₀'s levels": 23.6}, {"member": "Ta(NtBu)(NH2)2", "BEB on Hartree–Fock's levels": 23.0, "BEB on G₀W₀'s levels": 26.3}, {"member": "Ta(NtBu)(NH2)3", "BEB on Hartree–Fock's levels": 25.3, "BEB on G₀W₀'s levels": 28.8}], "agreement": {"BEB on G₀W₀'s levels against BEB on Hartree–Fock's levels": {"on_each_member's_sign": {"agree": 4, "disagree": 0}, "on_each_pair's_order": {"agree": 6, "disagree": 0}, "mean_difference": 2.95, "mean_absolute_difference_as_percent_of_the_mean_size": 13.4, "mean_absolute_difference_in_changes_between_members_as_percent_of_their_mean_size": 19.4}}}, {"quantity": "the mean static electronic polarisability, in Å³", "methods_and_checks": ["ωB97M-V without its VV10 term, in PySCF, with all electrons in x2c-TZVPPall and diffuse functions. The polarisability is the electronic part alone, from the dipole in small static fields. The check that follows covers only the members that are marked as within it. On 16 measured polarisabilities (of hydrides, halides, three metallocenes and OsO4), ωB97M-V is off by a mean of 0.31 Å³ (3.6%), which passes the limit of 6% that was set beforehand, as do its trends."], "members": [{"member": "Ta(NtBu)", "ωB97M-V": 20.7}, {"member": "Ta(NtBu)(NH2)", "note": "In the reference determinant of CCSD(T), Ta(NtBu)(NH2) is a mixture of spins (⟨S²⟩ is 0.45, against 0.00 for a pure singlet), which makes CCSD(T) and B2GP-PLYP-D3(BJ) less sure.", "ωB97M-V": 21.5}, {"member": "Ta(NtBu)(NH2)2", "ωB97M-V": 18.9}, {"member": "Ta(NtBu)(NH2)3", "ωB97M-V": 19.5}]}]}